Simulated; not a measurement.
{"material": "amorphous SiO₂/largely crystalline HfO₂ with an oxide layer of 75% Al and 25% Gd", "family": "dipole layers between amorphous silica and largely crystalline hafnia", "design": {"dopant": "Al", "codopant": "Gd", "share": 25}, "added_cations_1e14_per_cm2": {"Al": 5.44, "Gd": 1.81}, "method": "Learned potentials made this structure. NEP89 quenched the two films, and PET-MAD relaxed them, and then, with every mass set to 25 u, melted the middle of the stack at 5000 K, held it at 3200 K for 4.5 ps, cooled it to 1400 K in 9 ps and then to 100 K, and relaxed it. r²SCAN in VASP at 420 eV (PAW, Γ point, dipole correction) then relaxed it for up to 12 steps, towards 0.12 eV/Å. Atoms tagged 0 stayed where the potentials put them, and those tagged 2 moved as one body. A threshold shift is the vacuum step of a blank, which is the same stack with a layer of HfO₂, less this stack's. The learned potential is poor for open 4f shells, so it melted Y in place of Gd, and only the DFT relaxation tells the two apart. There Gd is trivalent, with its 4f electrons held in the core, so their levels are left out of the gap. Our DFT code has no PAW file of Eu, Gd or Yb with 4f in the core, so VASP calculated these cells. The undoped ones are our DFT code's.", "check_against_measurements": "This method missed its check: for six elements, differences between mean shifts were 0.32 V off, where 0.25 was allowed and predicting no change gives 0.44. That supports a large change's direction, and not its size. The other quantities are unchecked. Measured with Al alone, in other stacks: +40 mV for each 10¹⁴/cm² (Suarez-Segovia et al., IEEE Electron Device Letters), and +0.12 V for 0.56 nm of its oxide (Zheng et al., IEEE Transactions on Electron Devices, 2022). Measured with Gd alone, in other stacks: about −0.35 V from a cap of unknown dose, though +0.11 V without the gate's silicon overlayer (Caraveo-Frescas et al., Applied Physics Letters, 2012).", "limits": "There is no silicon channel, gate metal or fixed charge, and the layer was put at the interface by hand. The potentials have no explicit long-range electrostatics. PET-MAD's energies favour large dipoles more than r²SCAN's do, so it probably exaggerates differences between layers. The slab's free faces can set its gap. The melt's height is fixed by an assumed volume for each oxide, which the added thickness mostly repeats.", "note": "This is one small glass. Its step scatters from glass to glass by 0.6 to 1.2 V, depending on the layer, so only the mean of many is a prediction. A state's shares are of its weight inside VASP's PAW spheres, and another division would give other shares.", "zero_of_the_shifts": "The blank only adds HfO₂ to HfO₂, which should shift nothing, yet its vacuum step lies 0.26 ± 0.05 V from that of the stack with no layer, for an unknown cause. So the zero of these shifts is unsure by about that much, and those from the blank were mostly more negative than the measured ones. This layer's mean shift is negative from the blank and positive from the stack with no layer, so the calculation doesn't show which way it moves a threshold.", "threshold_shift_of_all_cells_V": {"mean": -0.094, "standard_error": 0.076, "cells": 127, "mean_from_the_stack_with_no_layer": 0.171}, "r2SCAN": {"vacuum_step_hafnia_less_silica_eV": -1.979, "slab_gap_eV": 3.662, "highest_filled_state_shares": {"Si": 0.01, "O": 0.99, "Hf": 0.0, "Al": 0.0, "Gd": 0.0}, "lowest_empty_state_shares": {"Si": 0.0, "O": 0.15, "Hf": 0.85, "Al": 0.0, "Gd": 0.0}, "threshold_shift_V": 0.184, "largest_force_left_eV_per_angstrom": 0.201, "dopants": {"Al": {"effective_coordination_number": 4.06, "oxygen_bond_angstrom": 1.803, "share_of_its_oxygens_on_Si": 0.16, "share_of_its_oxygens_on_Hf": 0.79}, "Gd": {"effective_coordination_number": 5.2, "oxygen_bond_angstrom": 2.281, "share_of_its_oxygens_on_Si": 0.6, "share_of_its_oxygens_on_Hf": 0.4}}, "Si_O_Si_bridges": 45, "oxygens_on_one_Si": 7, "O_O_bonds": 0}, "structure_from_the_learned_potentials": {"cell_angstrom": [10.5, 10.5, 29.0], "elements": "Si O O Si O O Si O O O O O O O O O O O Si Si O Si O O O O Si Si O O Si O O Si Si O Si O Si Si O O O O Si Si O O O O O O O Si Si O O O Si Si Si O O Si O O O Si O O O Si O O O O Hf O O O O Hf O O O O Hf O O O O O O Hf O Hf O O Hf O O O O Hf Hf Hf Hf Hf O Hf Hf Hf Hf O Hf Hf Hf O Hf O O O O Hf O Hf O O O O O O O O O O Hf O O Hf O Hf O O Al O Al O Al Al O Al Gd O Gd Al O O O O O O O O", "tags": "00100110100011011001000010011011101100100111100001101101110010010111010111121121111211222212122221221222112121112122112211122111221212221122211211111111111111111111", "positions_angstrom": [[9.808, 4.388, 6.262], [6.827, 3.411, 8.056], [9.923, 7.05, 12.264], [0.954, 9.727, 6.71], [6.502, 7.398, 5.714], [4.736, 6.982, 10.328], [3.105, 3.724, 10.059], [2.878, 5.903, 8.618], [8.395, 7.66, 10.064], [0.759, 0.532, 5.724], [5.803, 4.938, 6.266], [9.678, 7.114, 7.718], [5.963, 5.01, 13.234], [4.712, 0.405, 11.64], [9.866, 4.404, 7.877], [2.733, 8.213, 9.175], [2.915, 4.351, 13.88], [4.779, 7.23, 7.551], [6.358, 0.833, 6.698], [8.889, 0.415, 11.399], [8.28, 4.0, 5.868], [10.03, 7.358, 6.155], [0.396, 3.266, 5.77], [7.738, 0.859, 7.597], [6.389, 4.291, 10.601], [0.888, 8.255, 6.029], [6.811, 3.658, 6.46], [9.614, 8.024, 11.037], [2.288, 0.014, 12.08], [4.859, 0.7, 7.414], [0.199, 4.39, 9.261], [0.451, 5.922, 9.676], [6.188, 2.483, 12.491], [3.263, 0.778, 7.848], [5.856, 3.361, 9.345], [3.613, 4.779, 11.176], [3.914, 7.117, 8.894], [10.159, 9.804, 7.732], [6.06, 1.251, 11.443], [6.037, 6.415, 6.909], [4.265, 3.652, 8.875], [8.294, 4.106, 12.531], [6.019, 1.846, 9.936], [1.629, 3.642, 9.387], [3.826, 6.334, 11.54], [0.844, 1.93, 6.575], [7.196, 6.24, 8.068], [6.655, 10.052, 5.717], [10.175, 5.834, 5.588], [3.08, 2.438, 11.116], [9.702, 3.689, 10.339], [2.39, 1.992, 7.138], [0.532, 8.266, 10.267], [3.264, 0.838, 11.028], [7.415, 8.677, 6.111], [9.548, 9.495, 11.854], [0.346, 4.07, 12.718], [3.164, 0.599, 9.448], [9.21, 0.554, 8.244], [8.287, 7.394, 8.486], [1.477, 3.644, 13.854], [6.299, 2.237, 5.853], [8.869, 8.301, 5.467], [1.648, 7.047, 9.705], [10.222, 1.77, 7.774], [9.52, 1.738, 12.115], [7.317, 0.28, 11.701], [6.655, 4.024, 12.208], [7.6, 8.695, 7.753], [9.098, 0.532, 9.823], [2.43, 9.941, 7.378], [9.609, 3.357, 11.9], [1.276, 9.701, 14.488], [10.2, 6.911, 16.472], [6.387, 9.817, 19.895], [6.26, 9.023, 23.522], [4.277, 3.276, 19.715], [2.746, 2.371, 16.585], [2.761, 9.026, 23.524], [1.194, 9.936, 17.575], [9.63, 10.094, 19.821], [7.15, 7.806, 16.142], [7.935, 6.87, 18.215], [4.506, 6.62, 21.52], [3.014, 5.002, 19.838], [5.086, 3.526, 15.317], [4.504, 2.622, 23.096], [9.758, 6.584, 23.481], [1.008, 9.345, 21.711], [2.758, 3.771, 23.533], [3.743, 0.453, 14.756], [6.256, 1.33, 23.467], [4.074, 6.756, 13.07], [2.758, 10.46, 21.99], [1.0, 1.375, 21.511], [6.26, 10.461, 21.994], [4.504, 1.37, 21.51], [1.044, 4.599, 18.006], [9.759, 10.464, 21.997], [9.76, 9.028, 23.528], [7.546, 4.007, 17.576], [4.509, 9.343, 21.705], [8.008, 1.374, 21.514], [4.51, 7.876, 23.1], [0.872, 9.118, 19.401], [5.995, 0.237, 18.105], [1.006, 2.622, 23.101], [2.676, 0.886, 18.215], [6.253, 3.771, 23.523], [10.12, 6.223, 18.321], [8.096, 8.771, 19.491], [8.2, 3.074, 19.554], [8.011, 7.877, 23.101], [6.304, 4.492, 19.968], [6.256, 5.211, 22.0], [2.757, 5.212, 22.006], [3.142, 6.163, 18.207], [2.305, 2.612, 19.37], [1.009, 7.879, 23.106], [9.756, 1.332, 23.471], [4.894, 4.04, 17.943], [2.494, 10.22, 19.861], [1.109, 7.118, 14.33], [9.758, 5.214, 22.007], [8.011, 6.623, 21.519], [4.508, 5.397, 14.595], [9.888, 7.678, 19.611], [3.163, 8.068, 15.954], [8.009, 4.097, 21.714], [8.012, 9.345, 21.708], [1.531, 7.373, 18.331], [2.758, 6.584, 23.477], [7.559, 9.368, 17.627], [2.754, 1.329, 23.462], [1.007, 4.098, 21.719], [6.261, 6.581, 23.471], [6.33, 5.628, 18.269], [9.766, 4.829, 19.841], [4.504, 4.094, 21.708], [8.006, 2.625, 23.101], [9.756, 3.774, 23.533], [1.241, 8.29, 15.963], [9.976, 2.409, 19.232], [1.004, 6.625, 21.523], [4.207, 9.453, 15.748], [8.252, 7.401, 14.678], [2.216, 0.507, 13.82], [4.874, 6.942, 18.545], [0.76, 3.563, 19.542], [6.11, 3.236, 16.811], [3.087, 5.31, 16.403], [1.893, 3.993, 16.535], [1.331, 8.368, 12.612], [5.772, 1.54, 16.469], [9.783, 6.016, 14.233], [4.24, 1.971, 15.59], [1.618, 2.073, 13.858], [5.829, 9.02, 15.465], [4.504, 1.486, 18.911], [2.288, 6.881, 11.278], [7.108, 1.721, 18.779], [0.707, 4.145, 15.229], [4.099, 10.177, 17.352], [5.988, 6.095, 16.169]]}, "structure_after_r2SCAN": {"cell_angstrom": [10.5, 10.5, 29.0], "elements": "Si O O Si O O Si O O O O O O O O O O O Si Si O Si O O O O Si Si O O Si O O Si Si O Si O Si Si O O O O Si Si O O O O O O O Si Si O O O Si Si Si O O Si O O O Si O O O Si O O O O Hf O O O O Hf O O O O Hf O O O O O O Hf O Hf O O Hf O O O O Hf Hf Hf Hf Hf O Hf Hf Hf Hf O Hf Hf Hf O Hf O O O O Hf O Hf O O O O O O O O O O Hf O O Hf O Hf O O Al O Al O Al Al O Al Gd O Gd Al O O O O O O O O", "tags": "00100110100011011001000010011011101100100111100001101101110010010111010111121121111211222212122221221222112121112122112211122111221212221122211211111111111111111111", "positions_angstrom": [[9.808, 4.388, 6.262], [6.827, 3.411, 8.056], [9.932, 7.04, 12.225], [0.954, 9.727, 6.71], [6.502, 7.398, 5.714], [4.73, 6.974, 10.335], [3.103, 3.716, 10.062], [2.878, 5.903, 8.618], [8.394, 7.674, 10.06], [0.759, 0.532, 5.724], [5.803, 4.938, 6.266], [9.678, 7.114, 7.718], [5.914, 5.024, 13.164], [4.69, 0.395, 11.648], [9.866, 4.404, 7.877], [2.731, 8.213, 9.168], [2.9, 4.235, 13.913], [4.779, 7.23, 7.551], [6.358, 0.833, 6.698], [8.871, 0.414, 11.395], [8.28, 4.0, 5.868], [10.03, 7.358, 6.155], [0.396, 3.266, 5.77], [7.738, 0.859, 7.597], [6.406, 4.284, 10.573], [0.888, 8.255, 6.029], [6.811, 3.658, 6.46], [9.62, 8.042, 11.022], [2.246, 0.02, 12.058], [4.859, 0.7, 7.414], [0.187, 4.395, 9.258], [0.435, 5.93, 9.647], [6.179, 2.484, 12.469], [3.263, 0.778, 7.848], [5.854, 3.349, 9.334], [3.641, 4.75, 11.188], [3.914, 7.117, 8.894], [10.159, 9.804, 7.732], [6.041, 1.236, 11.437], [6.037, 6.415, 6.909], [4.265, 3.652, 8.875], [8.278, 4.124, 12.528], [5.998, 1.834, 9.929], [1.618, 3.65, 9.413], [3.818, 6.309, 11.537], [0.844, 1.93, 6.575], [7.196, 6.24, 8.068], [6.655, 10.052, 5.717], [10.175, 5.834, 5.588], [3.072, 2.432, 11.121], [9.669, 3.696, 10.318], [2.39, 1.992, 7.138], [0.54, 8.268, 10.253], [3.245, 0.834, 11.027], [7.415, 8.677, 6.111], [9.543, 9.5, 11.844], [0.331, 4.099, 12.656], [3.164, 0.604, 9.447], [9.21, 0.554, 8.244], [8.287, 7.394, 8.486], [1.406, 3.641, 13.827], [6.299, 2.237, 5.853], [8.869, 8.301, 5.467], [1.642, 7.037, 9.675], [10.222, 1.77, 7.774], [9.475, 1.753, 12.103], [7.298, 0.267, 11.694], [6.642, 4.024, 12.177], [7.6, 8.695, 7.753], [9.09, 0.526, 9.821], [2.43, 9.941, 7.378], [9.586, 3.367, 11.876], [1.189, 9.716, 14.461], [9.959, 7.034, 16.402], [6.286, 9.966, 19.762], [6.113, 9.062, 23.355], [4.148, 3.358, 19.544], [2.687, 2.443, 16.485], [2.615, 9.064, 23.357], [1.04, 10.036, 17.463], [9.473, 10.16, 19.678], [7.05, 7.911, 16.007], [7.765, 6.952, 18.129], [4.36, 6.659, 21.352], [2.91, 5.094, 19.648], [5.147, 3.552, 15.315], [4.358, 2.661, 22.929], [9.611, 6.623, 23.314], [0.862, 9.383, 21.544], [2.612, 3.809, 23.366], [3.607, 0.506, 14.705], [6.109, 1.368, 23.3], [3.981, 6.736, 13.084], [2.612, 10.498, 21.823], [0.854, 1.413, 21.344], [6.114, 10.499, 21.827], [4.358, 1.408, 21.343], [0.885, 4.684, 17.895], [9.613, 10.503, 21.83], [9.613, 9.066, 23.361], [7.557, 4.148, 17.473], [4.363, 9.381, 21.538], [7.862, 1.412, 21.347], [4.363, 7.915, 22.933], [0.707, 9.202, 19.267], [5.829, 0.283, 17.969], [0.859, 2.661, 22.934], [2.556, 0.946, 18.086], [6.106, 3.81, 23.356], [9.937, 6.294, 18.212], [7.945, 8.823, 19.365], [8.061, 3.2, 19.398], [7.864, 7.915, 22.934], [6.188, 4.594, 19.821], [6.11, 5.249, 21.832], [2.61, 5.25, 21.839], [3.003, 6.343, 18.071], [2.168, 2.685, 19.21], [0.862, 7.917, 22.938], [9.61, 1.37, 23.304], [4.892, 4.001, 17.822], [2.344, 10.279, 19.72], [1.009, 7.116, 14.358], [9.612, 5.253, 21.84], [7.865, 6.661, 21.351], [4.506, 5.347, 14.577], [9.726, 7.762, 19.486], [2.991, 8.12, 16.013], [7.862, 4.135, 21.546], [7.866, 9.384, 21.541], [1.327, 7.467, 18.195], [2.612, 6.622, 23.31], [7.41, 9.441, 17.51], [2.608, 1.368, 23.294], [0.861, 4.136, 21.552], [6.115, 6.619, 23.304], [6.191, 5.677, 18.06], [9.586, 4.889, 19.711], [4.357, 4.132, 21.541], [7.86, 2.663, 22.933], [9.609, 3.812, 23.366], [1.069, 8.342, 15.927], [9.809, 2.49, 19.118], [0.858, 6.664, 21.356], [4.045, 9.491, 15.68], [8.143, 7.547, 14.535], [2.086, 0.538, 13.774], [4.77, 7.01, 18.394], [0.62, 3.62, 19.394], [6.179, 3.064, 16.886], [3.04, 5.351, 16.375], [1.823, 4.057, 16.474], [1.38, 8.314, 12.602], [5.669, 1.458, 16.289], [9.628, 6.039, 14.163], [4.183, 2.053, 15.468], [1.41, 2.063, 13.817], [5.651, 9.028, 15.361], [4.367, 1.543, 18.785], [2.278, 6.819, 11.237], [6.882, 1.964, 18.426], [0.634, 4.194, 15.177], [3.97, 10.192, 17.293], [5.911, 6.185, 16.028]]}, "run_times": ["melt and quench of 2 cells with the learned potential PET-MAD, 64 runs (164 atoms): 2,095 to 5,584 s each on 4 vCPUs (AMD EPYC, Intel Xeon).", "r²SCAN relaxation in VASP, 128 runs (164 atoms): 663 to 18,390 s each on 16 vCPUs (AMD EPYC, Intel Xeon).", "HSE06 single point in VASP, 4 runs (164 atoms): 1,049 to 1,639 s each on 16 vCPUs (AMD EPYC, Intel Xeon)."]}